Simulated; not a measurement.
{"formula": "C8H6Br4", "space_group": "P2_1/c", "property": "orbital make-up of the electronic states", "method": {"name": "r²SCAN+rVV10, with Löwdin's projections of the states", "program": "our DFT code", "known_error": "In our tests on 61 crystals, our DFT code and VASP agreed within 0.05 eV on a centre and 1 point on a share nine times in ten, but another choice of orbitals often changes a share by 10 to 60% of itself, and typically moves a centre by 0.1 eV, or by 0.3 for an early metal's d and 0.7 for a metal's p."}, "notes": ["Our DFT code projects the states on free atoms' orbitals, made orthogonal by Löwdin's method, and our own script averages over energy, so counts and shares are approximate.", "A shell's centre is the mean energy of the middle 80% of its filled states, over all its element's atoms, and its marks are the means around their 10% and 90% points. Its count includes its share of the bonds, so a formally empty shell has one too.", "Energies are from the valence-band top, and states are counted down to −12 eV, or −17 for C 2p and Br 4p. A shell may have gaps between its marks, so its centre is a mean and needn't be a level. Weight in a distant band can pull a mark far out, and the centre too.", "The shares of the highest filled and the lowest empty state are means over any states that are degenerate with them. Those within 0.3 eV can differ, since a flatter band nearby can outweigh that state.", "The rest of the states lies in shells that aren't named, such as most elements' outer s, or in no orbital, as between the atoms.", "These states are calculated without spin–orbit coupling, which would split Br 4p.", "The remaining notes are on the crystal's structure and ground state.", "In a crystal of molecules, the gap in r²SCAN+rVV10 was typically 35 to 45% narrower than by G₀W₀ in our tests."], "values": {"filled_shells": {"C 2p": {"electrons_per_atom": 3.1, "centre_eV": null, "lower_mark_eV": null, "upper_mark_eV": -1.3}, "H 1s": {"electrons_per_atom": 0.7, "centre_eV": -5.76, "lower_mark_eV": -10.3, "upper_mark_eV": -2.8}, "Br 4p": {"electrons_per_atom": 5.1, "centre_eV": -2.03, "lower_mark_eV": -5.2, "upper_mark_eV": -0.7}}, "shares_within_0.3_eV_of_the_valence_band_top_percent": {"C 2p": 50, "Br 4p": 49, "H 1s": 1, "the rest": 1}, "shares_within_0.3_eV_of_the_conduction_band_bottom_percent": {"C 2p": 65, "Br 4p": 25, "H 1s": 1, "the rest": 9}, "shares_of_the_highest_filled_state_percent": {"C 2p": 54, "Br 4p": 44, "H 1s": 1, "the rest": 1}, "shares_of_the_lowest_empty_state_percent": {"C 2p": 66, "Br 4p": 24, "H 1s": 1, "the rest": 9}}, "structure": {"cell": {"a": 6.559, "b": 8.759, "c": 9.07, "beta": 103.64}, "sites": [["C", "4e", 0.0716, 0.1103, 0.115], ["C", "4e", 0.1352, 0.61, 0.4714], ["C", "4e", 0.1529, 0.2223, 0.2369], ["C", "4e", 0.2061, 0.5024, 0.5834], ["H", "4e", 0.0381, 0.2555, 0.2999], ["H", "4e", 0.298, 0.185, 0.313], ["H", "4e", 0.3678, 0.5049, 0.6479], ["Br", "4e", 0.2258, 0.0829, 0.6482], ["Br", "4e", 0.332, 0.7447, 0.9344]], "relaxed_in": "r²SCAN+rVV10", "starting_structure": "a measured one from the Crystallography Open Database"}, "ground_state": {"method": "r²SCAN+rVV10", "program": "our DFT code", "energy_above_hull_meV_per_atom": 140, "magnetic_order": "none"}, "notes_on_the_results": {"notes": ["Part of C 2p lies far down, among the s bands, which pull its lower mark down to −12.4 eV, and can pull its centre too, which comes out at −5.58 eV, so neither is given as a value."]}, "run_times": {"this_property": ["Our DFT code, r²SCAN+rVV10 single point with density of states (36 atoms, 36 k-points, 441-point k-mesh for the density of states): 77 s on 16 vCPUs (Intel Xeon)."]}}